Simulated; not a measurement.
{"formula": "Rb3KAg2H6", "space_group": "P-3m1", "property": "refractive index and optical absorption", "method": {"name": "r²SCAN by independent particles, moved to HSE06's gap, without excitons, local fields, phonons or spin–orbit coupling", "program": "dft", "known_error": "In our tests on 54 crystals with direct gaps over 1.2 eV, it missed the refractive index measured below the gap by 3% on average, while Abbe numbers were about a quarter too high, and absorption near the edge was often only half the measured."}, "notes": ["The onsets share the error of HSE06's gap. In our tests on 80 compounds of Cu or Ag, HSE06 missed the measured gap by 0.35 eV on average, and was usually too narrow.", "The remaining notes are on the crystal's structure and ground state.", "The gap in r²SCAN is typically 20 to 30% too narrow, by our tests."], "values": {"refractive_index_at_long_wavelengths": 1.73, "electronic_permittivity": 3.01, "refractive_index_at_589_nm": 1.8, "refractive_index_at_589_nm_by_polarisation": {"across c": 1.82, "along c": 1.77}, "birefringence_at_long_wavelengths": 0.041, "birefringence_at_589_nm": 0.049, "abbe_number": 14, "onset_of_direct_absorption_at_1_per_μm_eV": 3.51, "onset_above_band_gap_eV": 0.3, "onset_of_direct_absorption_at_10_per_μm_eV": 3.73, "direct_absorption_at_589_nm_per_μm": 0, "efficiency_of_an_ideal_solar_cell_0.5_μm_thick_by_direct_absorption_percent": 1.4}, "structure": {"cell": {"a": 6.498, "c": 7.563}, "sites": [["Rb", "1a", 0, 0, 0], ["Rb", "2d", "1/3", "2/3", 0.2824], ["K", "1b", 0, 0, 0.5], ["Ag", "2d", "1/3", "2/3", 0.7386], ["H", "6i", 0.1767, 0.8233, 0.7341]], "relaxed_in": "r²SCAN", "starting_structure": "a calculated one from the Alexandria database"}, "ground_state": {"method": "r²SCAN", "program": "dft", "energy_above_hull_meV_per_atom": 19, "magnetic_order": "none"}, "notes_on_the_results": {"notes": ["Every transition is moved up by 0.68 eV, which makes the least direct gap 3.21 eV, as in HSE06. That is also its band gap.", "The transition across r²SCAN's least direct gap, at Γ, is weak: its Kane energy 2|p|²/m is 0.04 eV, as a mean over polarisations (0.06 across c and 0.00 along c). That is summed over the 2 transitions within about 0.03 eV of the lowest. The first transition at that point whose mean Kane energy is 1 eV or more lies 1.35 eV higher.", "Direct absorption that is under 1 per μm, but can still matter in a thick piece, begins at the least direct gap of 3.21 eV.", "The polarisations' onsets lie close together: their spread, from where one reaches 1 per μm to where all do, is 0.06 eV.", "Up to 10 eV, the mean ε₂, smoothed by 0.1 eV, has peaks of 1.6 at 4.7 eV and 5.2 at 5.8 eV."]}, "run_times": {"this_property": ["HSE06 single point with band energies (12 atoms, 36 k-points, bands at 3 k-points): 16 s on 16 vCPUs (Intel Xeon).", "r²SCAN single point with independent-particle optics (12 atoms, 72 k-points, 92 bands, k·p interpolation between the k-points): 65 s on 4 vCPUs (Intel Xeon).", "r²SCAN single point with independent-particle optics (12 atoms, 72 k-points, 1 k-point for the optics, 24 empty bands): 13 s on 4 vCPUs (Intel Xeon).", "Together these used 9.5 vCPU-minutes."]}}